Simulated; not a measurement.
{"formula": "KLiSnAs2", "space_group": "C2/m", "property": "band gap", "method": {"name": "HSE06, without phonons or spin–orbit coupling, but for the values that name the coupling", "program": "dft", "known_error": "In our tests on 27 semiconductors to which it gave under 1 eV, HSE06 missed the measured gap by 0.2 eV on average."}, "notes": ["The change that spin–orbit coupling makes to the gap is from HSE06 made self-consistent with it.", "Coordinates of k are in the reciprocal axes of the conventional cell."], "values": {"band_gap_eV": 0.6, "gap_type": "indirect", "valence_top_at": "zone-boundary point k = (1, 0, −0.5)", "conduction_bottom_at": "Γ", "least_direct_gap_eV": 0.64, "least_direct_gap_at": "Γ", "band_gap_with_spin_orbit_eV": 0.59, "gap_type_with_spin_orbit": "direct, or nearly so", "least_direct_gap_with_spin_orbit_eV": 0.59}, "structure": {"cell": {"a": 13.636, "b": 4.244, "c": 9.688, "beta": 100.1}, "sites": [["K", "4i", 0.1446, 0, 0.1692], ["Li", "4i", 0.1843, 0, 0.5647], ["Sn", "4i", 0.4384, 0, 0.3248], ["As", "4i", 0.1334, 0, 0.8246], ["As", "4i", 0.3728, 0, 0.5685]], "relaxed_in": "r²SCAN+rVV10", "starting_structure": "a calculated one from the Alexandria database"}, "ground_state": {"method": "r²SCAN+rVV10", "program": "dft", "energy_above_hull_meV_per_atom": 14, "band_gap_eV": 0.21, "band_gap_with_spin_orbit_eV": 0.21, "magnetic_order": "none"}, "notes_on_the_results": {"notes": ["The coupling changes the ground state's gap by at most a third, and on average narrows its direct gaps by under a third of the least one, so the bands are taken not to be inverted by it."]}, "run_times": {"this_property": ["HSE06 single point with band energies, 6 runs (10 atoms): from 12 s (60 k-points, bands at 5 k-points) to 36 s (60 k-points, bands at 4 k-points) on 16 vCPUs, summing to 2.0 min.", "HSE06+SOC single point with band energies, 2 runs (10 atoms, 36 k-points): 64 s (bands at 1 k-point) and 1.8 min (bands at 5 k-points) on 32 vCPUs (Intel Xeon).", "Together these used 2.1 vCPU-hours."]}}